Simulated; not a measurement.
{"formula": "PbVO3Cl", "space_group": "Pnma", "property": "electric field gradients and quadrupole couplings", "method": {"name": "r²SCAN+rVV10", "program": "dft", "known_error": "In our tests on 74 crystals, 83 quadrupole couplings of various elements lay typically 10% from the measured ones, and within 25% four times in five, though small ones can be far off."}, "notes": ["The gradients are for atoms at rest. Vzz is the tensor's principal value of largest size. A coupling is the size of eQVzz/h, for the isotope's tabulated quadrupole moment Q (Stone, IAEA, INDC(NDS)-0833, 2021). A site's number counts its element's sites in the structure's order.", "Spin–orbit coupling is left out, which can move the gradients at and beside Pb. In our tests it moved some heavy elements' by next to nothing, and Bi's in Bi₂Se₃ by over half.", "We haven't compared a gradient at Pb with measurement, so the known error doesn't cover it.", "The remaining notes are on the crystal's structure and ground state.", "In our tests on thirteen oxides of pentavalent V, the gap in r²SCAN was from 13% narrower than the measured one to 30% wider, and more often wider."], "values": {"sites": {"Pb": {"Vzz_1e21_V_per_m2": -4.96, "asymmetry": 0.25}, "V": {"Vzz_1e21_V_per_m2": 2.23, "asymmetry": 0.26, "isotope": "51V", "quadrupole_coupling_size_MHz": 2.8, "highest_NQR_line_MHz": 0.597}, "O1": {"Vzz_1e21_V_per_m2": 0.87, "asymmetry": 0.18, "isotope": "17O", "quadrupole_coupling_size_MHz": 0.536, "highest_NQR_line_MHz": 0.16}, "O2": {"Vzz_1e21_V_per_m2": -3.89, "asymmetry": 0.13, "isotope": "17O", "quadrupole_coupling_size_MHz": 2.41, "highest_NQR_line_MHz": 0.72}, "Cl": {"Vzz_1e21_V_per_m2": -3.81, "asymmetry": 0.74, "Vzz_axis": "at 89° to its shortest bond (to Pb)", "isotope": "35Cl", "quadrupole_coupling_size_MHz": 7.52, "highest_NQR_line_MHz": 4.09}}}, "structure": {"cell": {"a": 10.026, "b": 5.247, "c": 7.093}, "sites": [["Pb", "4c", 0.1743, 0.25, 0.1051], ["V", "4c", 0.0287, 0.25, 0.5684], ["O", "4c", 0.1405, 0.25, 0.7313], ["O", "8d", 0.0894, 0.0061, 0.3875], ["Cl", "4c", 0.3951, 0.25, 0.4461]], "relaxed_in": "r²SCAN+rVV10", "starting_structure": "a calculated one from the Materials Project"}, "ground_state": {"method": "r²SCAN+rVV10", "program": "dft", "energy_above_hull_meV_per_atom": 0, "magnetic_order": "none"}, "notes_on_the_results": {"notes": ["By Löwdin's projections, Cl's p orbital along the axis of Vzz holds 1.88 electrons, and the two across it 1.78 each on average. These counts move charge from anions to cations, so they compare only between sites with like neighbours, and to about 0.03 electron. In our tests an imbalance of under 0.2 electron followed the gradient poorly."]}, "run_times": {"this_property": ["r²SCAN+rVV10 single point with electric field gradients (24 atoms, 108 k-points): 12 s on 16 vCPUs (AMD EPYC).", "r²SCAN+rVV10 single point (24 atoms, 108 k-points): 18 s on 16 vCPUs (AMD EPYC).", "Together these used 8.0 vCPU-minutes."]}}